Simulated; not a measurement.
{"formula": "BiScSe3", "space_group": "R3m", "property": "orbital make-up of the electronic states", "method": {"name": "r²SCAN+rVV10, with Löwdin's projections of the states", "program": "our DFT code", "known_error": "In our tests on 61 crystals, our DFT code and VASP agreed within 0.05 eV on a centre and 1 point on a share nine times in ten, but another choice of orbitals often changes a share by 10 to 60% of itself, and typically moves a centre by 0.1 eV, or by 0.3 for an early metal's d and 0.7 for a metal's p."}, "notes": ["Our DFT code projects the states on free atoms' orbitals, made orthogonal by Löwdin's method, and our own script averages over energy, so counts and shares are approximate.", "A shell's centre is the mean energy of the middle 80% of its filled states, over all its element's atoms, and its marks are the means around their 10% and 90% points. Its count includes its share of the bonds, so a formally empty shell has one too.", "Energies are from the valence-band top, and states are counted down to −17 eV. A shell may have gaps between its marks, so its centre is a mean and needn't be a level. Weight in a distant band can pull a mark far out, and the centre too.", "The shares of the highest filled and the lowest empty state are means over any states that are degenerate with them. Those within 0.3 eV can differ, since a flatter band nearby can outweigh that state.", "The rest of the states lies in shells that aren't named, such as most elements' outer s, or in no orbital, as between the atoms. Most metals' empty p shells aren't projected on, so their neighbours' counts and shares take in part of that weight.", "The d shell of Sc is wide enough to take in part of the neighbours' states, so its weight in the filled states can be too high.", "These states are calculated without spin–orbit coupling, which would split Bi 6p and Se 4p, and could mix or swap the make-up of the band edges.", "The remaining notes are on the crystal's structure and ground state.", "Without spin–orbit coupling, the gap in r²SCAN+rVV10 of a compound of Pb, Bi or Po can be far wider than the real one, as it is in PbTe and Bi₂Te₃.", "With spin–orbit coupling a gap in r²SCAN+rVV10 is usually too narrow, so it needn't be nearer the real one than the gap without."], "structure": {"cell": {"a": 3.987, "c": 28.801}, "sites": [["Sc", "3a", 0, 0, 0], ["Bi", "3a", 0, 0, 0.2025], ["Se", "3a", 0, 0, 0.3784], ["Se", "3a", 0, 0, 0.6088], ["Se", "3a", 0, 0, 0.8137]], "relaxed_in": "r²SCAN+rVV10", "starting_structure": "a guess, made by putting other elements into a structure that a learned potential had relaxed, and scaling its cell"}, "values": {"filled_shells": {"Sc 3d": {"electrons_per_atom": 1.6, "centre_eV": null, "lower_mark_eV": null, "upper_mark_eV": -1.1}, "Bi 6s": {"electrons_per_atom": 2.0, "centre_eV": -10.71, "lower_mark_eV": -14.3, "upper_mark_eV": -3.9}, "Bi 6p": {"electrons_per_atom": 2.3, "centre_eV": null, "lower_mark_eV": null, "upper_mark_eV": -2.1}, "Se 4p": {"electrons_per_atom": 4.6, "centre_eV": -2.53, "lower_mark_eV": -4.6, "upper_mark_eV": -1.1}}, "shares_within_0.3_eV_of_the_valence_band_top_percent": {"Se 4p": 81, "Bi 6s": 10, "Sc 3d": 4, "Bi 6p": 3, "the rest": 3}, "shares_within_0.3_eV_of_the_conduction_band_bottom_percent": {"Sc 3d": 39, "Bi 6p": 31, "Se 4p": 16, "the rest": 13}, "shares_of_the_highest_filled_state_percent": {"Se 4p": 78, "Bi 6s": 10, "Sc 3d": 5, "Bi 6p": 3, "the rest": 3}, "shares_of_the_lowest_empty_state_percent": {"Bi 6p": 58, "Se 4p": 14, "Sc 3d": 3, "the rest": 25}}, "ground_state": {"method": "r²SCAN+rVV10", "program": "our DFT code", "energy_above_hull_meV_per_atom": 42, "magnetic_order": "none"}, "notes_on_the_results": {"notes": ["Part of Sc 3d lies far down, among the s bands, which pull its lower mark down to −8.4 eV, and can pull its centre too, which comes out at −2.40 eV, so neither is given as a value.", "Part of Bi 6p lies far down, among the s bands, which pull its lower mark down to −11.5 eV, and can pull its centre too, which comes out at −4.48 eV, so neither is given as a value."]}, "run_times": {"this_property": ["Our DFT code, r²SCAN+rVV10 single point with density of states (5 atoms, 8×8×8 k-mesh, 16×16×16 k-mesh for the density of states): 33 s on 16 vCPUs (AMD EPYC)."]}}